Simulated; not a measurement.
{"material": "amorphous SiO₂/largely crystalline HfO₂ with an oxide layer of 50% Ac and 50% Hg", "family": "dipole layers between amorphous silica and largely crystalline hafnia", "design": {"dopant": "Hg", "codopant": "Ac", "share": 50}, "added_cations_1e14_per_cm2": {"Ac": 3.63, "Hg": 3.63}, "method": "Learned potentials made this structure. NEP89 quenched the two films, and PET-MAD relaxed them, and then, with every mass set to 25 u, melted the middle of the stack at 5000 K, held it at 3200 K for 4.5 ps, cooled it to 1400 K in 9 ps and then to 100 K, and relaxed it. r²SCAN at 500 eV (PAW, Γ point, dipole correction) then relaxed it for up to 12 steps, towards 0.12 eV/Å. Atoms tagged 0 stayed where the potentials put them, and those tagged 2 moved as one body. The undoped stacks' and crystalline oxides' values were calculated beforehand in the DFT code, with the same PAW files. A threshold shift is the vacuum step of a blank, which is the same stack with a layer of HfO₂, less this stack's.", "check_against_measurements": "This method missed its check: for six elements, differences between mean shifts were 0.32 V off, where 0.25 was allowed and predicting no change gives 0.44. That supports a large change's direction, and not its size. The other quantities are unchecked. No measured shift was compared for Ac. No measured shift was compared for Hg.", "limits": "There is no silicon channel, gate metal or fixed charge, and the layer was put at the interface by hand. The potentials have no explicit long-range electrostatics. PET-MAD's energies favour large dipoles more than r²SCAN's do, so it probably exaggerates differences between layers. The slab's free faces can set its gap. The melt's height is fixed by an assumed volume for each oxide, which the added thickness mostly repeats.", "note": "This is one small glass. Its step scatters from glass to glass by 0.6 to 1.2 V, depending on the layer, so only the mean of many is a prediction. A state's shares are as the DFT code divides it among the atoms, and another division would give other shares.", "zero_of_the_shifts": "The blank only adds HfO₂ to HfO₂, which should shift nothing, yet its vacuum step lies 0.26 ± 0.05 V from that of the stack with no layer, for an unknown cause. So the zero of these shifts is unsure by about that much, and those from the blank were mostly more negative than the measured ones.", "r2SCAN": {"vacuum_step_hafnia_less_silica_eV": -1.052, "slab_gap_eV": 1.239, "highest_filled_state_shares": {"O": 0.94, "Si": 0.0, "Hf": 0.04, "Hg": 0.01, "Ac": 0.01}, "lowest_empty_state_shares": {"O": 0.48, "Si": 0.02, "Hf": 0.01, "Hg": 0.47, "Ac": 0.01}, "threshold_shift_V": -0.892, "largest_force_left_eV_per_angstrom": 0.89, "dopants": {"Ac": {"effective_coordination_number": 6.54, "oxygen_bond_angstrom": 2.554, "share_of_its_oxygens_on_Si": 0.42, "share_of_its_oxygens_on_Hf": 0.75}, "Hg": {"effective_coordination_number": 2.57, "oxygen_bond_angstrom": 2.124, "share_of_its_oxygens_on_Si": 0.7, "share_of_its_oxygens_on_Hf": 0.3}}, "Si_O_Si_bridges": 41, "oxygens_on_one_Si": 14, "O_O_bonds": 0}, "structure_from_the_learned_potentials": {"cell_angstrom": [10.5, 10.5, 29.0], "elements": "O O O O O Si Si O Si Si Si Si O O O O O O Si O O O Si O Si Si O Si Si O O O O O O Si O O O O Si O O O O Si Si Si O O O Si Si Si O O O O O O O Si O O O Si O O Si Si O O Hf Hf O Hf Hf O Hf O O O O O Hf O O O O Hf O O Hf Hf Hf Hf Hf O Hf O O Hf Hf O O O O O O O O Hf O O Hf O Hf O O O O O Hf O O Hf O O O O O Hf O O O O Hf O Hf O O O Hf O Hg Hg O Hg O O Ac O Ac Hg O O O O Ac O O Ac", "tags": "111000101010110100111100010011000101110011101011010100111101110001110000212121122211121111122121111122212111222222222221211111122122211121121222111111111111111111", "positions_angstrom": [[7.396, 0.667, 9.585], [1.215, 8.281, 9.63], [0.843, 2.395, 11.988], [3.056, 2.138, 5.128], [9.836, 2.84, 7.421], [6.588, 8.017, 8.378], [1.08, 6.869, 12.383], [6.633, 6.939, 7.174], [2.795, 8.24, 9.199], [5.746, 5.693, 6.686], [8.388, 4.091, 11.563], [9.728, 3.36, 5.867], [0.531, 6.319, 13.79], [4.037, 1.777, 13.445], [7.892, 8.933, 8.223], [3.118, 1.426, 10.936], [4.562, 0.267, 6.296], [6.863, 2.815, 7.361], [7.746, 6.819, 10.798], [3.84, 8.816, 18.181], [7.708, 2.638, 11.296], [6.57, 7.402, 9.849], [1.737, 2.535, 5.962], [1.404, 1.349, 7.038], [3.181, 6.99, 6.541], [10.364, 5.61, 9.898], [0.522, 5.616, 8.37], [4.098, 9.515, 7.162], [0.344, 9.103, 10.752], [10.472, 1.483, 17.924], [2.936, 9.624, 8.314], [5.341, 8.984, 8.051], [10.031, 4.957, 5.992], [1.179, 10.361, 11.246], [1.696, 6.51, 6.14], [1.468, 1.417, 10.897], [3.749, 8.113, 10.487], [3.876, 9.794, 12.459], [3.284, 7.019, 8.176], [5.412, 4.876, 8.047], [4.126, 0.873, 12.123], [0.717, 1.699, 9.469], [7.306, 5.29, 11.181], [1.871, 3.975, 6.73], [5.728, 0.056, 17.307], [6.883, 3.196, 5.766], [10.007, 1.199, 16.344], [5.68, 0.119, 18.939], [3.531, 8.483, 6.039], [9.36, 2.413, 15.515], [0.426, 2.668, 5.006], [3.902, 8.194, 12.125], [5.512, 3.273, 8.161], [0.095, 1.511, 7.994], [9.168, 6.739, 9.969], [8.582, 4.356, 13.143], [0.993, 5.904, 11.058], [0.163, 8.18, 12.062], [6.562, 4.777, 5.637], [5.686, 0.9, 11.534], [9.403, 9.618, 10.239], [8.526, 10.17, 9.004], [9.449, 0.382, 7.896], [4.343, 6.039, 5.961], [8.344, 2.953, 5.159], [6.623, 1.745, 10.513], [5.65, 2.722, 9.657], [5.195, 7.542, 12.808], [0.892, 5.282, 6.832], [4.426, 1.811, 5.919], [4.299, 2.592, 7.342], [5.72, 2.302, 5.071], [7.378, 1.685, 23.564], [0.308, 2.805, 19.783], [2.125, 0.541, 23.983], [0.451, 8.134, 19.914], [3.877, 1.692, 23.563], [5.641, 9.409, 20.088], [9.018, 0.043, 18.829], [2.122, 5.795, 23.991], [0.374, 2.945, 21.985], [9.125, 8.234, 23.933], [2.03, 6.848, 19.85], [0.181, 9.249, 18.253], [3.842, 2.864, 19.79], [5.629, 0.541, 23.987], [2.005, 1.794, 19.611], [1.831, 6.424, 16.889], [3.481, 3.857, 18.032], [7.409, 2.916, 19.764], [6.736, 0.093, 14.679], [0.372, 5.47, 22.177], [3.872, 6.945, 23.561], [7.024, 9.255, 16.235], [9.125, 9.602, 22.454], [5.484, 4.92, 17.538], [7.419, 7.604, 19.79], [0.441, 4.308, 18.367], [9.047, 5.178, 18.103], [9.397, 6.79, 19.431], [9.122, 5.793, 23.994], [0.374, 1.688, 23.564], [5.626, 9.606, 22.458], [5.669, 6.915, 20.357], [5.624, 5.797, 23.99], [2.115, 9.343, 20.325], [4.105, 6.33, 18.378], [2.197, 4.179, 20.363], [7.377, 0.22, 22.166], [5.624, 2.983, 23.938], [9.126, 2.98, 23.946], [2.124, 9.608, 22.455], [2.121, 8.236, 23.927], [0.374, 8.196, 21.974], [7.375, 6.942, 23.563], [0.374, 0.223, 22.168], [9.124, 4.352, 22.472], [7.384, 2.942, 21.985], [5.621, 8.237, 23.933], [5.629, 7.897, 15.933], [3.875, 8.197, 21.975], [6.605, 4.537, 15.894], [2.183, 5.318, 18.555], [9.486, 5.81, 16.316], [9.253, 1.562, 20.142], [3.722, 7.541, 16.59], [7.1, 5.939, 18.389], [7.379, 8.192, 21.977], [3.874, 5.469, 22.178], [8.642, 0.282, 16.738], [3.878, 0.223, 22.171], [5.625, 4.357, 22.469], [2.126, 2.982, 23.938], [9.601, 4.268, 10.456], [9.03, 4.161, 20.328], [5.621, 3.86, 20.402], [0.373, 6.944, 23.56], [5.861, 3.04, 18.119], [3.972, 7.821, 19.905], [9.123, 0.536, 23.984], [9.113, 9.225, 20.382], [7.376, 5.469, 22.177], [2.122, 4.355, 22.467], [3.876, 2.945, 21.982], [2.026, 2.672, 13.706], [6.946, 9.398, 13.0], [4.321, 5.649, 15.856], [2.545, 4.582, 15.365], [2.454, 8.816, 15.884], [2.595, 7.376, 12.674], [6.866, 6.296, 14.23], [7.087, 0.899, 19.299], [6.915, 2.212, 15.994], [10.306, 4.253, 14.626], [4.38, 1.008, 19.287], [8.263, 8.109, 15.158], [7.866, 7.655, 12.17], [0.683, 0.347, 15.717], [0.186, 7.941, 15.658], [8.342, 3.31, 18.004], [7.646, 8.877, 18.229], [2.274, 0.107, 17.803]]}, "structure_after_r2SCAN": {"cell_angstrom": [10.5, 10.5, 29.0], "elements": "O O O O O Si Si O Si Si Si Si O O O O O O Si O O O Si O Si Si O Si Si O O O O O O Si O O O O Si O O O O Si Si Si O O O Si Si Si O O O O O O O Si O O O Si O O Si Si O O Hf Hf O Hf Hf O Hf O O O O O Hf O O O O Hf O O Hf Hf Hf Hf Hf O Hf O O Hf Hf O O O O O O O O Hf O O Hf O Hf O O O O O Hf O O Hf O O O O O Hf O O O O Hf O Hf O O O Hf O Hg Hg O Hg O O Ac O Ac Hg O O O O Ac O O Ac", "tags": "111000101010110100111100010011000101110011101011010100111101110001110000212121122211121111122121111122212111222222222221211111122122211121121222111111111111111111", "positions_angstrom": [[7.378, 0.591, 9.59], [1.265, 8.337, 9.738], [1.019, 2.41, 12.243], [3.056, 2.138, 5.128], [9.836, 2.84, 7.421], [6.588, 8.017, 8.378], [1.15, 6.685, 12.213], [6.633, 6.939, 7.174], [2.807, 8.249, 9.188], [5.746, 5.693, 6.686], [8.3, 3.986, 11.379], [9.728, 3.36, 5.867], [0.705, 5.874, 13.566], [3.893, 1.609, 13.389], [7.892, 8.933, 8.223], [3.029, 1.271, 10.857], [4.562, 0.267, 6.296], [6.863, 2.815, 7.361], [7.703, 6.654, 10.65], [3.795, 8.504, 17.8], [7.655, 2.508, 11.294], [6.526, 7.375, 9.827], [1.737, 2.535, 5.962], [1.404, 1.349, 7.038], [3.181, 6.99, 6.541], [10.3, 5.49, 9.812], [0.522, 5.616, 8.37], [4.098, 9.515, 7.162], [0.329, 9.084, 10.854], [10.501, 1.236, 17.511], [2.936, 9.624, 8.314], [5.341, 8.984, 8.051], [10.031, 4.957, 5.992], [0.964, 10.414, 11.47], [1.696, 6.51, 6.14], [1.379, 1.447, 11.003], [3.816, 8.099, 10.416], [3.762, 9.674, 12.422], [3.284, 7.019, 8.176], [5.412, 4.876, 8.047], [4.049, 0.728, 12.014], [0.647, 1.679, 9.534], [7.204, 5.116, 10.888], [1.871, 3.975, 6.73], [5.632, -0.21, 16.955], [6.883, 3.196, 5.766], [9.932, 1.039, 15.997], [5.653, -0.163, 18.591], [3.531, 8.483, 6.039], [9.388, 2.225, 15.061], [0.426, 2.668, 5.006], [3.935, 8.091, 12.038], [5.512, 3.273, 8.161], [0.095, 1.511, 7.994], [9.113, 6.604, 9.822], [8.494, 4.369, 12.922], [0.978, 5.784, 10.897], [0.208, 8.022, 12.102], [6.562, 4.777, 5.637], [5.59, 0.846, 11.485], [9.396, 9.527, 10.249], [8.547, 10.141, 9.008], [9.449, 0.382, 7.896], [4.343, 6.039, 5.961], [8.344, 2.953, 5.159], [6.561, 1.653, 10.477], [5.632, 2.682, 9.643], [5.235, 7.449, 12.653], [0.892, 5.282, 6.832], [4.426, 1.811, 5.919], [4.299, 2.592, 7.342], [5.72, 2.302, 5.071], [7.346, 1.397, 23.14], [0.291, 2.546, 19.402], [2.093, 0.254, 23.559], [0.398, 7.812, 19.509], [3.845, 1.404, 23.14], [5.654, 9.079, 19.671], [8.988, -0.242, 18.442], [2.09, 5.507, 23.567], [0.343, 2.657, 21.561], [9.093, 7.947, 23.509], [1.965, 6.541, 19.398], [0.134, 8.952, 17.82], [3.832, 2.596, 19.394], [5.598, 0.253, 23.563], [1.983, 1.527, 19.273], [1.758, 6.181, 16.463], [3.426, 3.556, 17.594], [7.378, 2.619, 19.364], [6.628, -0.187, 14.359], [0.341, 5.182, 21.753], [3.841, 6.657, 23.137], [6.894, 8.946, 15.926], [9.094, 9.315, 22.031], [5.419, 4.588, 17.277], [7.341, 7.322, 19.405], [0.391, 3.995, 17.918], [8.988, 4.868, 17.719], [9.351, 6.511, 18.995], [9.091, 5.505, 23.57], [0.342, 1.4, 23.14], [5.594, 9.318, 22.034], [5.608, 6.593, 19.923], [5.593, 5.509, 23.567], [2.063, 9.05, 19.874], [4.023, 6.015, 17.918], [2.173, 3.919, 19.922], [7.346, -0.068, 21.742], [5.592, 2.696, 23.514], [9.094, 2.692, 23.523], [2.092, 9.321, 22.031], [2.09, 7.948, 23.503], [0.342, 7.908, 21.55], [7.344, 6.654, 23.139], [0.342, -0.065, 21.745], [9.093, 4.064, 22.048], [7.352, 2.655, 21.561], [5.589, 7.95, 23.509], [5.558, 7.547, 15.662], [3.844, 7.909, 21.551], [6.39, 4.208, 15.609], [2.119, 4.999, 18.087], [9.374, 5.51, 15.914], [9.24, 1.28, 19.718], [3.6, 7.289, 16.188], [7.052, 5.618, 18.022], [7.348, 7.904, 21.553], [3.842, 5.182, 21.754], [8.635, 0.074, 16.324], [3.846, -0.065, 21.747], [5.593, 4.069, 22.045], [2.095, 2.695, 23.515], [9.569, 4.123, 10.341], [9.0, 3.876, 19.883], [5.586, 3.638, 19.979], [0.341, 6.656, 23.137], [5.755, 2.694, 17.813], [3.911, 7.474, 19.502], [9.092, 0.248, 23.561], [9.091, 8.947, 19.96], [7.345, 5.181, 21.753], [2.09, 4.068, 22.044], [3.845, 2.657, 21.558], [2.018, 1.099, 14.102], [7.154, 9.145, 12.794], [4.194, 5.409, 15.241], [2.485, 4.774, 14.309], [2.403, 8.628, 15.466], [2.652, 7.168, 12.52], [6.765, 5.995, 14.007], [7.072, 0.606, 18.89], [6.781, 1.898, 15.704], [10.234, 3.951, 14.2], [4.361, 0.698, 19.014], [8.176, 7.87, 14.873], [7.952, 7.393, 12.042], [0.591, 0.18, 15.241], [0.046, 7.726, 15.488], [8.266, 2.994, 17.566], [7.619, 8.611, 17.827], [2.288, -0.169, 17.588]]}, "run_times": ["melt and quench of 2 cells with the learned potential PET-MAD, 64 runs (162 atoms): 2,187 to 12,971 s each on 4 vCPUs (AMD EPYC, Intel Xeon).", "r²SCAN relaxation, 117 runs (162 atoms): 395 to 4,771 s each on 16 vCPUs (AMD EPYC, Intel Xeon).", "HSE06 single point (162 atoms): 1,364 s on 16 vCPUs (AMD EPYC)."]}